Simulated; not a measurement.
{"formula": "CrIrPt2", "space_group": "P4/mmm", "property": "electric field gradients and quadrupole couplings", "method": {"name": "r²SCAN", "program": "dft", "known_error": "These runs use the DFT code's usual PAW data, as the ground state did."}, "notes": ["The gradients are for atoms at rest. Vzz is the tensor's principal value of largest size. A coupling is the size of eQVzz/h, for the isotope's tabulated quadrupole moment Q (Stone, IAEA, INDC(NDS)-0833, 2021).", "Spin–orbit coupling is left out, which can move the gradients at and beside Ir and Pt. In our tests it moved some heavy elements' by next to nothing, and Bi's in Bi₂Se₃ by over half.", "We haven't compared a gradient at Pt with measurement, so the known error doesn't cover it.", "The gradients are those of the magnetic state, whose order, uneven filling of the orbitals or slight distortion can give a site a gradient or an asymmetry that the structure's symmetry forbids. Where it makes a site's atoms differ, the largest is given. An NQR line leaves out the hyperfine field of that order, which would split it.", "The remaining notes are on the crystal's structure and ground state.", "r²SCAN puts the magnetic metals Cr, Fe and Co too low in energy beside many of their compounds, so one that has been made can seem unstable, most of all where that element is among its competing phases.", "r²SCAN can give a metal moments that are too large, or that the real one lacks, and can choose the wrong order."], "caution": "Some of these results are doubtful; see the notes after them.", "values": {"sites": {"Cr": {"Vzz_1e21_V_per_m2": 1.03, "asymmetry": 0.0, "isotope": "53Cr", "quadrupole_coupling_size_MHz": 3.75, "highest_NQR_line_MHz": 1.87}, "Ir": {"Vzz_1e21_V_per_m2": -3.59, "asymmetry": 0.0, "Vzz_axis": "along c", "isotope": "191Ir", "quadrupole_coupling_size_MHz": 70.9, "highest_NQR_line_MHz": 35.4}, "Pt": {"Vzz_1e21_V_per_m2": 3.8, "asymmetry": 0.74}}}, "structure": {"cell": {"a": 3.851, "c": 3.887}, "sites": [["Cr", "1a", 0, 0, 0], ["Ir", "1c", 0.5, 0.5, 0], ["Pt", "2e", 0, 0.5, 0.5]], "relaxed_in": "r²SCAN", "starting_structure": "a calculated one from the Alexandria database"}, "ground_state": {"method": "r²SCAN", "program": "dft", "energy_above_hull_meV_per_atom": 67, "magnetic_order": "ferromagnetic"}, "notes_on_the_results": {"notes": ["By Löwdin's projections in the DFT code, Ir's d orbitals hold 7.98 electrons, and dxy + dx²−y² − (dxz + dyz)/2 − dz² is +0.07, with z along the axis of Vzz. These counts move charge from anions to cations, so they compare only between sites with like neighbours, and to about 0.03 electron. A positive imbalance makes Vzz more positive, but uneven p orbitals, which aren't counted, often outweigh it.", "The gradient at Pt is what is left of large parts that cancel.", "The gradient at Ir is less sure than the known error says.", "At Cr and Pt, a coarser mesh of k-points may change the gradient by up to a quarter, or by 0.04 × 10²¹ V/m² where it is small."]}, "run_times": {"this_property": ["r²SCAN single point with electric field gradients (4 atoms, 17,100 k-points, spin-polarised): 87 s on 16 vCPUs (Intel Xeon).", "r²SCAN single point with electric field gradients on a coarser k-mesh as a check (4 atoms, 6,750 k-points, spin-polarised): 3.5 min on 4 vCPUs (Intel Xeon).", "r²SCAN single point (4 atoms, 3,456 k-points, spin-polarised): 89 s on 4 vCPUs (AMD EPYC).", "Together these used 43 vCPU-minutes."]}}